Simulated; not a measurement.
{"formula": "NiTaO4", "space_group": "I4_1md", "property": "orbital make-up of the electronic states", "method": {"name": "r²SCAN+U (U = 2.4 eV on Ni), with Löwdin's projections of the states", "program": "our DFT code", "known_error": "In our tests on eleven compounds of Cr to Ni, VASP's U, which acts on other orbitals than our DFT code's, gave the d states 1 to 9 points more of the valence edge, in one made the lowest empty state another band's, and moved the d states' centre up by up to 0.4 eV and the anion's p down by up to 0.6 in the five where those were compared, while another choice of orbitals often changes a share by 10 to 60% of itself."}, "notes": ["Our DFT code projects the states on free atoms' orbitals, made orthogonal by Löwdin's method, and our own script averages over energy, so counts and shares are approximate.", "A shell's centre is the mean energy of the middle 80% of its filled states, over all its element's atoms, and its marks are the means around their 10% and 90% points. Its count includes its share of the bonds, so a formally empty shell has one too.", "What a shell has below the lowest energy that is counted, as in the 2s bands of N, O and F, is left out, so its count can be short.", "Energies are from the valence-band top, and states are counted down to −12 eV. A shell may have gaps between its marks, so its centre is a mean and needn't be a level. Weight in a distant band can pull a mark far out, and the centre too.", "The U lowers the filled states of the shell that it acts on and raises the empty ones, so these figures depend on its size.", "The shares of the highest filled and the lowest empty state are means over any states that are degenerate with them. Those within 0.3 eV can differ, since a flatter band nearby can outweigh that state.", "The rest of the states lies in shells that aren't named, such as most elements' outer s, or in no orbital, as between the atoms. Most metals' empty p shells aren't projected on, so their neighbours' counts and shares take in part of that weight.", "These states are calculated without spin–orbit coupling, which would split Ta 5d.", "The remaining notes are on the crystal's structure and ground state.", "In our tests on oxides, the gap in r²SCAN with a U missed measured ones by 0.5 eV on average, and was about as often too wide as too narrow.", "r²SCAN+U can choose the wrong magnetic order, or give one to a crystal that really has none."], "caution": "The crystal's structure or ground state is in some doubt; see the notes after the results.", "values": {"filled_shells": {"Ni 3d": {"electrons_per_atom": 8.0, "centre_eV": -3.29, "lower_mark_eV": -5.5, "upper_mark_eV": -1.0}, "Ta 5d": {"electrons_per_atom": 2.3, "centre_eV": -4.17, "lower_mark_eV": -6.0, "upper_mark_eV": -1.6}, "O 2p": {"electrons_per_atom": 4.9, "centre_eV": -2.92, "lower_mark_eV": -5.6, "upper_mark_eV": -0.7}}, "shares_within_0.3_eV_of_the_valence_band_top_percent": {"O 2p": 78, "Ni 3d": 17, "Ta 5d": 2, "the rest": 3}, "shares_within_0.3_eV_of_the_conduction_band_bottom_percent": {"O 2p": 63, "Ni 3d": 31, "Ta 5d": 2, "the rest": 3}, "shares_of_the_highest_filled_state_percent": {"O 2p": 97, "Ni 3d": 2, "Ta 5d": 1}, "shares_of_the_lowest_empty_state_percent": {"O 2p": 64, "Ni 3d": 32, "the rest": 4}, "other_spins_edge_below_the_valence_band_top_eV": 0.05, "other_spins_edge_above_the_conduction_band_bottom_eV": 1.89, "top_and_bottom_have_opposite_spins": false}, "structure": {"cell": {"a": 6.614, "c": 5.885}, "sites": [["Ni", "4a", 0, 0, 0], ["Ta", "4a", 0, 0, 0.4958], ["O", "8b", 0, 0.1905, 0.2457], ["O", "8b", 0, 0.1975, 0.7545]], "relaxed_in": "r²SCAN+U (U = 2.4 eV on Ni)", "starting_structure": "a calculated one from the Alexandria database"}, "ground_state": {"method": "r²SCAN+U", "program": "our DFT code", "energy_above_hull_meV_per_atom": 90, "magnetic_order": "ferromagnetic"}, "notes_on_the_results": {"notes": ["The remaining notes are on the crystal's structure and ground state.", "The electrons with a U may settle in several states, and this is the lowest that a search found in this cell."]}, "run_times": {"this_property": ["Our DFT code, r²SCAN+U single point with density of states (12 atoms, 7×7×7 k-mesh, 13×13×13 k-mesh for the density of states, spin-polarised): 49 s on 16 vCPUs (AMD EPYC)."]}}